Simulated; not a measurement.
{"material": "amorphous Zr₅₁La₂₀Ta₁₉Cu₁₀", "nominal_atomic_percent": {"Cu": 10.0, "La": 20.0, "Ta": 19.0, "Zr": 51.0}, "how_its_cells_were_made": "The learned potential PET-MAD-S 1.6 cooled 6 melts of about 100 atoms (starting temperature 1900 to 2400 K) at 15 to 19 K/ps, with its pressure corrected to DFT's, to 45% of their starting temperature, and then to 300 K in a few ps. VASP, in r²SCAN at one k-point, without spin, then relaxed each glass's atoms and volume at 0 K. So fast a quench leaves more disorder than a real glass has, and the composition may really crystallise or unmix.", "caution": "Some of these results are doubtful; see the notes after them.", "cell": "Number 2 of 6. One cell's values scatter about the glass's.", "atoms_in_the_cell": {"Cu": 10, "La": 21, "Ta": 19, "Zr": 52}, "structure": {"method": "A learned potential's quench, relaxed in r²SCAN by VASP.", "cubic_cell_side_angstrom": 13.487, "positions_angstrom": {"Cu": [[1.74, 6.53, 4.22], [12.95, 0.42, 9.73], [4.68, 8.39, 7.94], [0.11, 5.11, 12.78], [6.8, 10.67, 2.24], [5.8, 3.39, 12.1], [8.82, 12.32, 3.13], [13.39, 0.77, 7.15], [8.23, 11.79, 7.57], [12.65, 12.33, 11.55]], "La": [[8.63, 2.79, 10.79], [13.41, 11.31, 7.55], [2.21, 0.1, 9.4], [6.58, 0.6, 5.23], [7.2, 8.11, 6.71], [8.14, 5.58, 12.48], [12.84, 9.68, 0.54], [6.07, 4.22, 6.57], [10.4, 0.02, 5.59], [12.22, 11.07, 3.5], [6.54, 6.24, 9.55], [12.19, 4.12, 5.95], [13.38, 1.47, 4.21], [12.0, 13.42, 1.0], [5.68, 2.01, 9.4], [2.25, 12.42, 5.49], [10.19, 9.92, 5.78], [2.03, 9.42, 3.44], [12.55, 7.41, 4.92], [1.93, 10.55, 11.93], [3.0, 2.05, 6.19]], "Ta": [[12.94, 7.14, 11.36], [4.49, 10.17, 5.95], [6.22, 0.62, 12.46], [6.57, 2.8, 3.17], [1.46, 4.92, 10.68], [4.61, 11.6, 3.43], [8.15, 8.55, 3.74], [11.21, 5.48, 0.26], [1.09, 8.51, 9.65], [5.04, 7.24, 13.09], [12.16, 8.7, 8.27], [13.13, 3.33, 1.12], [4.13, 0.77, 3.21], [7.62, 2.45, 0.56], [10.44, 7.05, 7.37], [1.05, 4.29, 3.2], [6.6, 0.02, 1.97], [5.36, 8.91, 3.75], [4.09, 5.26, 11.47]], "Zr": [[10.46, 2.86, 0.12], [10.37, 8.15, 12.89], [11.23, 1.92, 8.39], [6.63, 11.19, 13.02], [2.51, 4.57, 0.44], [1.85, 12.1, 2.08], [12.1, 9.94, 10.72], [0.12, 6.51, 1.62], [10.74, 0.61, 11.31], [13.17, 6.03, 8.5], [4.06, 12.83, 0.47], [9.48, 4.49, 8.03], [8.94, 3.13, 5.16], [9.36, 10.28, 1.48], [3.13, 2.28, 11.76], [5.47, 12.56, 7.7], [7.21, 11.08, 5.09], [4.46, 8.78, 10.91], [1.89, 1.67, 1.6], [8.43, 1.09, 7.95], [2.16, 7.32, 12.56], [10.63, 12.36, 9.0], [8.85, 13.27, 0.19], [10.23, 7.0, 10.17], [7.65, 8.71, 11.58], [9.33, 1.59, 2.78], [3.38, 3.74, 8.92], [11.74, 4.36, 10.7], [3.52, 6.86, 2.19], [4.73, 2.26, 0.91], [9.81, 11.13, 11.97], [1.85, 4.98, 6.42], [7.23, 7.97, 1.22], [4.69, 12.1, 10.83], [9.29, 6.0, 5.1], [3.14, 6.61, 8.87], [1.27, 13.36, 12.74], [5.71, 4.93, 1.07], [0.02, 2.33, 11.9], [1.65, 8.34, 6.84], [3.28, 10.51, 8.55], [6.44, 5.94, 3.82], [0.5, 2.94, 8.73], [11.39, 4.31, 3.05], [10.47, 7.44, 2.34], [6.44, 10.25, 9.15], [4.23, 9.7, 0.89], [8.7, 4.76, 2.16], [7.79, 12.73, 10.43], [4.08, 6.9, 5.63], [9.42, 9.68, 9.08], [3.86, 4.0, 3.52]]}}, "density": {"method": "The volume that VASP's r²SCAN gave after the learned potential's quench.", "known_error": "Against 31 measured amorphous metals it was 3% high on average, and its root-mean-square error in a change was 9%.", "g_per_cm3": 7.94}, "resistivity": {"method": "Calculated by the Kubo–Greenwood formula, in r²SCAN without spin, by our plane-wave PAW DFT code, at 500 eV on a shifted 3×3×3 mesh. The formula's delta function is broadened to a half-width of 0.1 eV at 1/e of its height. The conductivity is averaged over the axes. The structure is VASP's relaxed one, with no thermal motion, so the temperature enters only by the Fermi function. Spin–orbit coupling, localisation beyond the cell, and a real sample's impurities, voids and surfaces are left out.", "known_error": "It narrowly missed our bar on 93 measured amorphous metals with under 40% of Mn, Fe and Co. It was about 10% low on average, and the root-mean-square error of the logarithm was 26% (32% among films), against 53% for one constant. By a split made afterwards, the 71 that are based on transition metals give 21% against 28%, with 83% of clearly different pairs in the right order, where our bar is 85%. All ten that measure over 300 µΩ cm came out at 0.4 to 0.7 of that. Only one of the 93 held nitrogen, and none was a boride or phosphide of an early transition metal.", "at_300_k_microohm_cm": 145.0, "at_other_broadenings_microohm_cm": {"0.05 eV": 143.0, "0.2 eV": 143.0, "0.4 eV": 139.0}, "notes_on_the_results": {"cautions": ["Among the checked alloys that were calculated at 100 to 200 µΩ cm, one constant did as well as this method (22%), so a small difference from another such alloy may not be real."]}}, "density_of_states": {"method": "Our sums over the same levels, in r²SCAN without spin, by our plane-wave PAW DFT code, each broadened by exp(−x²/s²) with s = 0.15 eV, and counting both spins.", "known_error": "It wasn't checked against measurements. A measured Sommerfeld coefficient is larger than the bare one, by the electrons' coupling to vibrations and spins.", "at_the_fermi_level_per_ev_and_atom": 1.1}, "notes_on_the_results": {"caution": ["Some or all of this alloy's cells have partly unmixed, into domains about as wide as a cell. So the values can depend on the cell's size, and needn't be a uniform glass's."]}, "run_times": ["r²SCAN ground state and Kubo–Greenwood sums in our DFT code (102 atoms): 749 s on 16 vCPUs (AMD EPYC)."]}